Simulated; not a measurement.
{"formula": "SrNi2Pt3", "space_group": "P6/mmm", "property": "electric field gradients and quadrupole couplings", "method": {"name": "r²SCAN", "program": "our DFT code", "known_error": "These runs use our DFT code's usual PAW data, as the ground state did."}, "notes": ["The gradients are for atoms at rest. Vzz is the tensor's principal value of largest size. A coupling is the size of eQVzz/h, for the isotope's tabulated quadrupole moment Q (Stone, IAEA, INDC(NDS)-0833, 2021).", "Spin–orbit coupling is left out, which can move the gradients at and beside Pt. In our tests it moved some heavy elements' by next to nothing, and Bi's in Bi₂Se₃ by over half.", "We haven't compared a gradient at Pt with measurement, so the known error doesn't cover it.", "The gradients are those of the magnetic state, whose order, uneven filling of the orbitals or slight distortion can give a site a gradient or an asymmetry that the structure's symmetry forbids. Where it makes a site's atoms differ, the largest is given. An NQR line leaves out the hyperfine field of that order, which would split it."], "caution": "Some of these results are doubtful; see the notes after them.", "values": {"sites": {"Sr": {"Vzz_1e21_V_per_m2": 3.61, "asymmetry": 0.0, "isotope": "87Sr", "quadrupole_coupling_size_MHz": 26.6, "highest_NQR_line_MHz": 4.44}, "Ni": {"Vzz_1e21_V_per_m2": 3.02, "asymmetry": 0.0, "isotope": "61Ni", "quadrupole_coupling_size_MHz": 11.8, "highest_NQR_line_MHz": 5.91}, "Pt": {"Vzz_1e21_V_per_m2": -22.8, "asymmetry": 0.31, "Vzz_axis": "at right angles to c"}}}, "structure": {"cell": {"a": 5.394, "c": 4.026}, "sites": [["Sr", "1a", 0, 0, 0], ["Ni", "2c", "1/3", "2/3", 0], ["Pt", "3g", 0.5, 0, 0.5]], "relaxed_in": "r²SCAN", "starting_structure": "a calculated one from the Alexandria database"}, "ground_state": {"method": "r²SCAN", "program": "our DFT code", "energy_above_hull_meV_per_atom": 23, "magnetic_order": "antiferromagnetic"}, "notes_on_the_results": {"notes": ["At Pt, a coarser mesh of k-points changes the gradient by 7%.", "By Löwdin's projections in our DFT code, Pt's d orbitals hold 9.00 electrons, and dxy + dx²−y² − (dxz + dyz)/2 − dz² is +0.18, with z along the axis of Vzz. These counts move charge from anions to cations, so they compare only between sites with like neighbours, and to about 0.03 electron. A positive imbalance makes Vzz more positive, but uneven p orbitals, which aren't counted, often outweigh it.", "The gradient at Pt is what is left of large parts that cancel.", "The gradient at Ni is less sure than the known error says. In our repeats of gradients over 0.3 × 10²¹ V/m² that passed our other checks, our DFT code's and VASP's sizes differed by over a quarter at 17 of 48 sites of Ni, against 4% of the sites of most other elements.", "At Sr and Ni, a coarser mesh of k-points may change the gradient by up to a quarter, or by 0.04 × 10²¹ V/m² where it is small.", "The remaining notes are on the crystal's structure and ground state.", "Only some starts reach its moments, and DFT often gives such a metal moments that the real one lacks, so this one's may not be real."]}, "run_times": {"this_property": ["Our DFT code, r²SCAN single point with electric field gradients (12 atoms, 1,152 k-points, spin-polarised): 2.4 min on 4 vCPUs (Intel Xeon).", "Our DFT code, r²SCAN single point with electric field gradients on a coarser k-mesh as a check (12 atoms, 486 k-points, spin-polarised): 3.1 min on 4 vCPUs (Intel Xeon).", "Our DFT code, r²SCAN single point (12 atoms, 486 k-points, spin-polarised): 29 s on 16 vCPUs (AMD EPYC).", "Together these used 30 vCPU-minutes."]}}